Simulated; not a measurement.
{"formula": "LiGd2IrO6", "space_group": "P2_1/c", "property": "band gap", "method": {"name": "HSE06, without phonons or spin–orbit coupling", "program": "dft", "known_error": "In our one test on a magnet of a 4d or 5d metal HSE06's gap was about 2 eV wider than the measured one, and in 44 magnetic insulators of 3d metals it missed by 0.7 eV on average."}, "notes": ["The least direct gap is taken within one spin.", "HSE06's band edges were sought on its k-mesh, at points where the ground state's bands lie at or near their edges, and where its own levels pointed to a narrower gap. So a place that symmetry doesn't fix is usually taken from those bands, and is only rough.", "HSE06 with spin–orbit coupling isn't set up here for magnets.", "Spin–orbit coupling, which is left out, may change this gap.", "Coordinates of k are in the reciprocal axes of the conventional cell.", "The remaining notes are on the crystal's structure and ground state.", "The ground state's two gaps alone don't show whether spin–orbit coupling has inverted the bands.", "Without a U, r²SCAN can turn an insulating oxide or halide with moments into a metal.", "The magnetic orders were compared without spin–orbit coupling, which is strong on Ir, and can change which is lowest.", "r²SCAN can give a metal moments that are too large, or that the real one lacks, and can choose the wrong order."], "caution": "Some of these results are doubtful; see the notes after them.", "values": {"band_gap_eV": 1.22, "gap_type": "indirect, but nearly direct", "valence_top_at": "near k = (0.44, 0, −0.22)", "conduction_bottom_at": "zone-boundary point k = (0.5, 0, 0)", "least_direct_gap_eV": 1.24, "least_direct_gap_at": "zone-boundary point k = (0.5, 0, 0)", "band_gap_with_spin_orbit_eV": null}, "structure": {"cell": {"a": 5.305, "b": 5.711, "c": 9.162, "beta": 123.47}, "sites": [["Li", "2a", 0, 0, 0], ["Gd", "4e", 0.2254, 0.0782, 0.7447], ["Ir", "2d", 0.5, 0, 0.5], ["O", "4e", 0.139, 0.1847, 0.4464], ["O", "4e", 0.2747, 0.7114, 0.4437], ["O", "4e", 0.3595, 0.0372, 0.2504]], "relaxed_in": "r²SCAN", "starting_structure": "a guess, made by putting other elements into another crystal's structure, and relaxing or resizing it with learned potentials"}, "ground_state": {"method": "r²SCAN", "program": "dft", "energy_above_hull_meV_per_atom": 0, "band_gap_eV": 0.0, "band_gap_with_spin_orbit_eV": 0.18, "magnetic_order": "ferrimagnetic", "kind_of_order_is_decided_in_this_method": false}, "notes_on_the_results": {"notes": ["At their nearest, the two edges' k-points lie 0.24 Å⁻¹ apart.", "Both edges belong to the majority spin.", "HSE06 can hold up moments and open a false gap in a compound of a 4d or 5d metal that is really a metal, as many ruthenates and molybdates are.", "The structure was relaxed as a metal's, since r²SCAN leaves it no gap.", "The remaining notes are on the crystal's structure and ground state.", "The magnetic order is undecided, since the lowest states are too close to rank with confidence.", "The gap depends on the order: in r²SCAN and on the same k-points, another state, with opposed spins and no net moment, has a gap of 0.26 eV.", "By the formula's charges, its Ir has four 5d electrons, and in an octahedron spin–orbit coupling usually leaves such an ion with no moment (J = 0). So the real crystal may well have no moments on Ir, and no order of them. In our tests K₂OsBr₆ and Ba₂YIrO₆ kept their moments even with the coupling, though both are really non-magnetic (Warzanowski et al., doi:10.1103/PhysRevB.108.125120, 2023; and Hammerath et al., arXiv:1707.06027, 2017)."]}, "run_times": {"this_property": ["HSE06 single point with band energies (20 atoms, 80 k-points, bands at 8 k-points, spin-polarised): 5.2 min on 16 vCPUs (Intel Xeon)."]}}